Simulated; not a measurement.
{"formula": "CaFeSi2O6", "space_group": "C2/c", "property": "the elastic constants, and the bulk, shear and Young's moduli", "method": {"name": "small strains, starting from the crystal as relaxed in RPBE", "program": "our DFT code", "run_in": "RPBE", "as_run": ["Our DFT code strained the relaxed crystal, in RPBE."], "in_general": "The cell is strained slightly along each independent direction, its atoms are relaxed, and the elastic constants are read from the stresses, in the ground state's own method and magnetic order. The moduli are Hill's means for a dense polycrystal at 0 K. They say how a perfect crystal gives at first, and nothing of when it yields or breaks. Our DFT code, VASP or ABINIT gives the forces and stresses, and our own scripts fit the constants to them. Outside our DFT code they also relax the atoms, and they correct VASP's stress for its cutoff."}, "notes": ["Our DFT code strained the relaxed crystal, in RPBE."], "caution": "Some of these results are doubtful; see the notes after them.", "values": {"bulk_modulus_in_GPa": null, "shear_modulus_in_GPa": null, "Young's_modulus_in_GPa": null}, "structure": {"cell": {"a": 10.128, "b": 9.199, "c": 5.353, "beta": 105.32}, "sites": [["Ca", "4e", 0, 0.204, 0.25], ["Fe", "4e", 0, 0.5891, 0.25], ["Si", "8f", 0.2114, 0.0926, 0.7628], ["O", "8f", 0.1216, 0.4078, 0.155], ["O", "8f", 0.1342, 0.2452, 0.6772], ["O", "8f", 0.1513, 0.0154, -0.0025]], "relaxed_in": "RPBE", "starting_structure": "a measured one from the Crystallography Open Database"}, "notes_on_the_results": {"notes": ["Stiffness: no reliable result. A strained cell lies 0.5 meV per atom higher than it would if its stress were linear in the strain, so the stresses give no reliable elastic constants. That can happen where a strain lets an open shell's orbitals or spins settle into another state, or where the crystal is near an instability.", "A linear fit to the stresses all the same gives, in GPa, C₁₁ = 168, C₁₂ = 66.6, C₁₃ = 52.4, C₂₂ = 102, C₂₃ = 30.2, C₃₃ = 203, C₄₄ = 7.1, C₅₅ = 34.6, C₆₆ = 29.3, C₁₅ = 24.8, C₂₅ = 22.2, C₃₅ = 26.1, C₄₆ = −15.2 (atoms relaxed under strains of about 1%, x along a and y in the plane of a and b). By those the crystal would be mechanically unstable. These numbers may be far off, and don't count as results."]}, "run_times": {"this_calculation": ["Our DFT code, RPBE relaxation in a fixed cell for the elastic constants, with its SCF unconverged, 9 runs (40 atoms, 225 k-points, spin-polarised): 3.7 to 13 min each on 16 vCPUs, summing to 74 min.", "Our DFT code, RPBE relaxation in a fixed cell for the elastic constants, 9 runs (40 atoms, 225 k-points, spin-polarised): from 3.6 min (3 steps) to 30 min (16 steps) on 16 vCPUs, summing to 2.2 h.", "Our DFT code, RPBE single point for the elastic constants, with its SCF unconverged (40 atoms, 225 k-points, spin-polarised): 7.0 min on 16 vCPUs (Intel Xeon).", "Our DFT code, RPBE single point for the elastic constants (40 atoms, 225 k-points, spin-polarised): 3.3 min on 16 vCPUs (AMD EPYC).", "Together these used 58 vCPU-hours."]}}